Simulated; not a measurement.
{"subject": "Segregation of Ta to the coincidence interface of Mo(110) with Ti-terminated TiN(111)", "series": ["Guests at the coincidence interface of Mo(110) with Ti-terminated TiN(111), in which the guest changes", "Ta at the interfaces of Mo (bcc), in which the other material or the faces that meet changes"], "method": "Plane-wave PAW r²SCAN, at a cutoff of 510 eV, with no spin–orbit coupling, zero-point energy or entropy. The periodic cell has 175 sites and one guest for every 0.98 nm² of the interface, 7.7 Å from its images. Its size is fixed, and its second interface, whose atoms are held, is 13.5 Å away across the Mo. The learned potential PET-MAD proposed forms at the interface from 43 starts. r²SCAN relaxed 15 of those forms, mostly the likeliest to be lowest. The perfect crystal, in a cell of 128 sites, was searched likewise. The starts had the guest both on sites and in holes, and an atom that it replaces goes to the perfect crystal. A guest beside a vacancy wasn't tried, and a large one may lie lower there. Nor was it tried on the sites of the TiN or inside that, where it may lie lower. Relaxations ran to 0.015 eV/Å, looser than the program's default, on 4 k-points with a Gaussian smearing of 0.25 eV. Each energy is a single point on 24 k-points, at a smearing of 0.15 eV, with a search for lower electronic states, extrapolated to no smearing. In those the program solves a few k-points and interpolates to the rest, which isn't its default, and the search's trials take a coarser mesh. The other cells' meshes are about as dense. The other methods are such single points on r²SCAN's lowest structures, scaled to their own volume of Mo: PBEsol (480 eV, lengths × 0.9932) and RPBE (480 eV, lengths × 1.008). Neighbours are an element's atoms up to 1.25 times as far as its nearest. A segregation energy is a form's energy less that of the guest's lowest form in the perfect crystal, so a negative one means that the interface binds it. Whether the guest would dissolve or precipitate isn't tested.", "known_errors": "In our tests on 6 cases at interfaces, twice the area moved the lowest segregation energy by 0.04 eV on average (8% of the mean size, and at most 0.11 eV), and the change in the work of separation by 0.07 eV on average (8% of the mean size, and at most 0.18 eV). Harder searches on other potentials found a form over 0.05 eV lower, in the bulk or at the interface, in none of 20 random cases, and on the faces in 4 of 20. None of those tests had a compound wire or SiO2. ", "lab_check": "Too few measurements could be compared to pass or fail our segregation energies at interfaces. Against the only one, a loosely measured enthalpy at Al's interface with Al₂O₃, r²SCAN bound the guest too weakly, by 57% of the measured size.", "clean_interface": {"method": "r²SCAN", "surface_cells_of_wire_and_partner": [14, 13], "angle_between_their_shortest_lattice_vectors_deg": 0.8, "wire_strain_percent": 0, "partner_principal_strains_percent": [0.2, -2.7], "wire_thickness_A": 13.5, "partner_thickness_A": 9.7, "wire_atoms_in_a_full_layer": 14, "wire_atoms_added_at_the_interface": 0, "wires_outer_layers": [{"atoms": 14, "spacing_from_the_partners_first_layer_A": 2.35}], "pairs_across_the_interface": {"Mo-N": {"shortest_A": 3.59}, "Mo-Ti": {"shortest_A": 2.71, "within_3.77_A": {"pairs_per_nm2": 51.9, "mean_A": 3.07}}}, "work_of_separation_J_m2": 5.09, "work_of_parting_one_layer_within_the_wire_J_m2": 6.05, "found_by": "learned potentials' searches over translations and the number of the wire's atoms, with the lowest forms relaxed in r²SCAN. The orientation and termination were chosen, and the interface was kept sharp."}, "in_the_perfect_crystal": [{"form": "in place of Mo", "r²SCAN": {"site_without_the_guest": {"neighbours": "14 Mo at a mean 2.91 Å", "Voronoi_volume_A3": 15.6}, "guest_to_neighbours_A": {"Mo": [2.75, 2.75, 2.75, 2.75, 2.75, 2.75, 2.75, 2.75, 3.15, 3.15, 3.15, 3.15, 3.15, 3.15]}, "guest_Voronoi_volume_A3": 15.9, "largest_move_of_the_host_A": 0.02, "guest_Bader_charge_e": 0.61, "guest_Hirshfeld_moment_muB": 0.0}, "PBEsol": {"guest_Hirshfeld_moment_muB": 0.0}, "RPBE": {"guest_Hirshfeld_moment_muB": 0.0}}], "at_the_interface": [{"form": "in place of Mo, 3.4 Å from the plane", "such_places_per_nm2": 1.02, "r²SCAN": {"site_without_the_guest": {"neighbours": "14 Mo at a mean 2.90 Å", "Voronoi_volume_A3": 15.6}, "guest_to_neighbours_A": {"Mo": [2.69, 2.75, 2.75, 2.75, 2.75, 2.75, 2.77, 2.77, 3.14, 3.14, 3.15, 3.15, 3.16, 3.16]}, "guest_Voronoi_volume_A3": 15.9, "largest_move_of_the_host_A": 0.04, "guest_Bader_charge_e": 0.63, "guest_Hirshfeld_moment_muB": 0.0, "segregation_energy_eV": 0.08}, "PBEsol": {"guest_Hirshfeld_moment_muB": 0.0}, "RPBE": {"guest_Hirshfeld_moment_muB": 0.0}}, {"form": "in place of Mo, 3.4 Å from the plane", "such_places_per_nm2": 1.02, "r²SCAN": {"site_without_the_guest": {"neighbours": "14 Mo at a mean 2.91 Å", "Voronoi_volume_A3": 15.6}, "guest_to_neighbours_A": {"Mo": [2.7, 2.75, 2.75, 2.75, 2.75, 2.75, 2.75, 2.76, 3.14, 3.15, 3.16, 3.16, 3.16, 3.17]}, "guest_Voronoi_volume_A3": 15.9, "largest_move_of_the_host_A": 0.03, "guest_Bader_charge_e": 0.62, "guest_Hirshfeld_moment_muB": 0.0, "segregation_energy_eV": 0.08}}, {"form": "in place of Mo, 3.4 Å from the plane (the tightest site)", "such_places_per_nm2": 1.02, "r²SCAN": {"site_without_the_guest": {"neighbours": "14 Mo at a mean 2.90 Å", "Voronoi_volume_A3": 15.5}, "guest_to_neighbours_A": {"Mo": [2.69, 2.74, 2.75, 2.75, 2.75, 2.75, 2.76, 2.78, 3.12, 3.14, 3.15, 3.15, 3.15, 3.16]}, "guest_Voronoi_volume_A3": 15.9, "largest_move_of_the_host_A": 0.04, "guest_Bader_charge_e": 0.63, "guest_Hirshfeld_moment_muB": 0.0, "segregation_energy_eV": 0.08}}, {"form": "in place of Mo, 3.4 Å from the plane", "such_places_per_nm2": 1.02, "r²SCAN": {"site_without_the_guest": {"neighbours": "14 Mo at a mean 2.91 Å", "Voronoi_volume_A3": 15.6}, "guest_to_neighbours_A": {"Mo": [2.72, 2.73, 2.75, 2.75, 2.75, 2.75, 2.76, 2.76, 3.14, 3.14, 3.15, 3.17, 3.17, 3.17]}, "guest_Voronoi_volume_A3": 15.9, "largest_move_of_the_host_A": 0.03, "guest_Bader_charge_e": 0.62, "guest_Hirshfeld_moment_muB": 0.0, "segregation_energy_eV": 0.09}}, {"form": "in place of Mo, 3.4 Å from the plane", "such_places_per_nm2": 1.02, "r²SCAN": {"site_without_the_guest": {"neighbours": "14 Mo at a mean 2.91 Å", "Voronoi_volume_A3": 15.6}, "guest_to_neighbours_A": {"Mo": [2.71, 2.73, 2.75, 2.75, 2.75, 2.76, 2.76, 2.76, 3.14, 3.15, 3.15, 3.17, 3.17, 3.17]}, "guest_Voronoi_volume_A3": 15.9, "largest_move_of_the_host_A": 0.03, "guest_Bader_charge_e": 0.62, "guest_Hirshfeld_moment_muB": 0.0, "segregation_energy_eV": 0.09}}, {"form": "in place of Mo, 3.4 Å from the plane", "such_places_per_nm2": 1.02, "r²SCAN": {"site_without_the_guest": {"neighbours": "14 Mo at a mean 2.91 Å", "Voronoi_volume_A3": 15.6}, "guest_to_neighbours_A": {"Mo": [2.7, 2.75, 2.75, 2.75, 2.76, 2.76, 2.76, 2.76, 3.14, 3.14, 3.15, 3.16, 3.16, 3.16]}, "guest_Voronoi_volume_A3": 15.9, "largest_move_of_the_host_A": 0.03, "guest_Bader_charge_e": 0.62, "guest_Hirshfeld_moment_muB": 0.0, "segregation_energy_eV": 0.09}}, {"form": "in place of Mo, 1.2 Å from the plane (the roomiest site)", "such_places_per_nm2": 1.02, "r²SCAN": {"site_without_the_guest": {"neighbours": "10 Mo at a mean 2.91 Å, 3 Ti at a mean 2.97 Å and 3 N at a mean 3.97 Å", "Voronoi_volume_A3": 16.5}, "guest_to_neighbours_A": {"Mo": [2.74, 2.76, 2.76, 2.77, 2.78, 2.79, 3.15, 3.16, 3.18, 3.19], "Ti": [2.82, 2.85, 3.28], "N": [3.69, 4.1, 4.13]}, "guest_Voronoi_volume_A3": 16.8, "largest_move_of_the_host_A": 0.05, "guest_Bader_charge_e": 0.16, "guest_Hirshfeld_moment_muB": 0.0, "segregation_energy_eV": 0.19}}], "lowest_form": {"segregation_energy_eV": {"r²SCAN": 0.08, "PBEsol": 0.07, "RPBE": 0.08}, "agreement": "The methods agree on the sign. In r²SCAN, PBEsol and RPBE the guest prefers the bulk. They span 0.01 eV, or 12% of the largest."}, "cohesion": {"method": "The cell is parted between its two materials by 13 Å of vacuum, with a dipole correction, and relaxed. The change in the work of separation is the guest's energy on the faces less that in its lowest form at the interface (Rice and Wang's measure), so a positive one strengthens it and a negative one embrittles it. This is ideal brittle parting, with no plasticity, and it matters only as far as the guest gathers there. r²SCAN relaxed 3 of the potential's forms on the faces. The two materials stay joined at the cell's second interface.", "lab_check": "This sort missed its lab check, of the sign of a guest's effect on adhesion. With the guest in the lowest form that counted on either face, r²SCAN (in some cases r²SCAN+rVV10) had the right sign in 12 of 13 cases where it lowers a measured adhesion, and in 6 of 11 where it raises one (3 of 11 before we found values on oxides' faces unsound, and stopped counting them). With the guest kept on the wire's face those were 9 of 13 and 9 of 11. Most of the measurements are loose, and a bare face can be far more reactive than a real one.", "doubts": ["Some of these results are doubtful; see the notes after them."], "with_the_guest_on_the_face_of_the_wire": {"form": "in place of Mo, in the outermost plane of the face of Mo", "r²SCAN": {"site_without_the_guest": {"neighbours": "10 Mo at a mean 2.87 Å"}, "guest_to_neighbours_A": {"Mo": [2.74, 2.74, 2.76, 2.76, 2.76, 2.76, 3.14, 3.14, 3.14, 3.14]}, "largest_move_of_the_host_A": 0.04, "guest_Bader_charge_e": 0.45, "guest_Hirshfeld_moment_muB": 0.0, "change_in_work_function_eV": 0.01, "segregation_energy_eV": -0.01}, "PBEsol": {"guest_Hirshfeld_moment_muB": 0.0}, "RPBE": {"guest_Hirshfeld_moment_muB": 0.0}, "change_in_work_of_separation_eV_per_guest": {"r²SCAN": -0.09, "PBEsol": -0.11, "RPBE": -0.08}, "at_this_coverage": {"r²SCAN": {"J_m2": -0.01, "percent_of_the_clean_work": -0.3}}, "agreement": "The methods agree on the sign. In r²SCAN, PBEsol and RPBE it lowers the work of separation of the interface. They span 0.03 eV, or 27% of the largest."}, "with_the_guest_on_the_face_of_the_other_material": {"form": "added, 2.0 Å beyond the outermost plane of the face of TiN", "r²SCAN": {"guest_to_neighbours_A": {"Ti": [2.6, 2.61, 2.62], "N": [3.58, 3.62, 3.63]}, "largest_move_of_the_host_A": 0.06, "guest_Bader_charge_e": -0.73, "guest_Hirshfeld_moment_muB": 1.79, "change_in_work_function_eV": -0.59, "segregation_energy_eV": 2.58}, "PBEsol": {"guest_Hirshfeld_moment_muB": 1.51}, "RPBE": {"guest_Hirshfeld_moment_muB": 1.67}, "change_in_work_of_separation_eV_per_guest": {"r²SCAN": 2.5, "PBEsol": 2.75, "RPBE": 2.4}, "at_this_coverage": {"r²SCAN": {"J_m2": 0.41, "percent_of_the_clean_work": 8.0}}, "agreement": "The methods agree on the sign. In r²SCAN, PBEsol and RPBE it raises the work of this parting, which isn't the easiest. They span 0.35 eV, or 13% of the largest."}, "notes_on_the_results": {"doubts": ["In r²SCAN, PBEsol and RPBE, on the faces, the cell without the guest is magnetic, and the guest can change its moments."]}}, "structure": {"about": "The lowest form at the interface, relaxed in r²SCAN, in Å, from the guest outwards. The interface is normal to z.", "cell": [[7.276, 2.573, 0.0], [-1.819, 12.863, 0.0], [1.408, 1.398, 23.122]], "atoms": "Ta 0.00 0.00 0.00; Mo -0.84 -1.27 2.22; Mo 0.91 1.29 -2.25; Mo 2.75 0.00 -0.02; Mo -0.93 2.59 0.01; Mo -2.75 0.00 0.01; Mo 0.92 -2.60 -0.04; Mo -0.93 -1.30 -2.26; Mo 0.95 1.31 2.24; Mo 1.87 -1.25 2.18; Mo 1.81 2.57 0.01; Mo -1.81 1.29 2.23; Mo -1.82 -2.57 -0.03; Mo -1.84 1.28 -2.23; Mo 1.81 -1.29 -2.25; Mo -0.06 3.84 2.22; Mo -0.03 -3.86 2.19; Mo 3.63 -2.58 -0.05; Mo -0.02 3.86 -2.23; Mo -3.65 -1.29 -2.24; Mo -3.66 2.57 0.01; Mo -0.02 -3.86 -2.26; Mo -0.02 -0.01 -4.48; Mo 3.70 1.31 2.22; Ti 0.26 0.05 4.55; Mo -2.71 -3.84 2.18; Mo 2.67 -3.87 2.21; Mo 2.70 3.85 2.23; Mo 2.71 3.86 -2.23; Mo 0.88 5.14 0.00; Mo -0.93 2.57 -4.46; Mo -2.81 3.82 2.21; Mo -0.93 -5.15 -0.05; Mo 2.72 -3.86 -2.26; Mo -2.75 3.86 -2.23; Mo 2.71 -0.01 -4.48; Mo -2.75 0.00 -4.47; Mo -2.75 -3.87 -2.26; Mo 0.90 -2.58 -4.49; Ti -2.65 0.05 4.55; Ti -1.17 -2.54 4.56; Ti -1.17 2.64 4.55; Mo 1.79 -5.15 -0.04; Mo 1.80 2.56 -4.46; Mo -1.85 5.14 -0.01; Mo -1.84 -2.58 -4.49; Ti 1.79 -2.54 4.57; Ti 1.74 2.63 4.54; Ti 3.17 0.04 4.55; N -1.17 -0.81 5.75; N 0.27 1.77 5.74; N 1.76 -0.81 5.75; Mo -3.65 2.57 -4.46; Mo 3.63 -2.58 -4.49; N -2.65 1.78 5.74; N 0.36 -3.38 5.75; N 3.18 1.77 5.75; Mo -0.99 6.39 2.20; Mo 4.51 -5.15 -0.02; Mo 0.89 5.14 -4.46; Ti 0.47 -5.10 4.58; Mo 0.88 1.27 -6.69; Mo 0.90 -6.44 -2.24; Mo -0.92 -5.15 -4.48; Mo -0.94 -1.29 -6.71; Ti 0.27 5.21 4.55; Mo 1.74 6.39 2.20; Mo 1.80 6.43 -2.24; Mo -1.85 1.28 -6.68; Mo -1.84 5.14 -4.47; Mo 1.80 -5.15 -4.48; Mo -1.83 -6.44 -2.25; Mo 1.80 -1.29 -6.72; Mo -1.89 -6.46 2.21; Ti -1.20 0.92 6.94; Ti 0.32 -1.66 6.94; N -2.59 -3.38 5.75; Ti 1.73 0.91 6.94; Ti -2.51 -5.11 4.58; N -1.23 4.36 5.73; N 1.70 4.36 5.74; Ti -2.67 5.21 4.56; N 3.32 -3.37 5.74; Ti -2.62 -1.66 6.94; Ti 3.20 5.21 4.55; Ti 3.45 -5.09 4.57; Mo -0.02 3.85 -6.66; Mo -0.01 -3.86 -6.72; Mo -3.67 -1.30 -6.70; Ti 0.22 3.50 6.95; Ti 3.26 -1.66 6.95; Mo 2.70 3.85 -6.67; Mo -2.74 3.85 -6.67; Ti -1.07 -4.23 6.95; Mo 2.72 -3.86 -6.72; N 0.30 0.05 8.21; Mo -2.75 -3.86 -6.72; Ti -2.71 3.50 6.95; N -0.99 -5.94 5.74; Ti 1.88 -4.23 6.95; Ti 3.15 3.49 6.94; N -2.63 0.06 8.20; N -1.12 -2.52 8.21; N -1.21 2.63 8.20; N 1.81 -2.52 8.21; N 1.72 2.63 8.20; N 3.22 0.05 8.21; Mo -0.10 -0.04 -8.92; N 0.15 6.93 5.73; Mo -0.94 2.54 -8.88; Mo 2.65 -0.03 -8.93; Ti -1.31 6.07 6.95; Mo 0.91 -6.44 -6.69; Mo -2.75 -7.72 -4.47; Mo -2.83 -0.04 -8.90; Mo 0.90 -2.57 -8.94; Ti 1.63 6.08 6.95; Mo 1.75 2.53 -8.88; Mo 1.82 6.43 -6.68; Ti 4.84 -4.22 6.95; Mo -1.82 -6.43 -6.71; Mo -1.87 -2.59 -8.94; N 3.11 6.94 5.73; Ti -1.13 -0.81 9.47; Ti 0.28 1.77 9.47; Ti 1.79 -0.81 9.47; N 0.43 -5.09 8.21; N 0.18 5.20 8.20; Mo -3.63 2.56 -8.91; N -2.52 -5.09 8.21; Ti -2.66 1.77 9.47; Ti 0.37 -3.39 9.47; N -2.77 5.20 8.20; Ti 3.22 1.77 9.47; N 3.13 5.20 8.20; N 3.38 -5.09 8.21; Mo -0.87 -5.12 -8.92; Mo 0.94 5.15 -8.92; Ti -2.56 -3.39 9.47; Mo 1.87 -5.11 -8.91; Mo -1.78 5.17 -8.92; Ti -1.28 4.34 9.46; Ti 1.67 4.34 9.46; Ti 3.31 -3.39 9.46; N -1.16 0.92 10.66; N 0.32 -1.67 10.67; N 1.76 0.92 10.66; Mo -3.62 -5.13 -8.93; N -2.60 -1.66 10.67; N 0.25 3.49 10.67; Ti -1.03 -5.97 9.46; N 3.24 -1.68 10.67; Ti 0.36 1.24 -11.27; Ti -1.09 -1.34 -11.26; Ti 1.81 -1.34 -11.25; N -2.71 3.48 10.67; N -1.11 -4.25 10.68; Ti -2.58 1.25 -11.28; N 1.83 -4.26 10.68; N 3.19 3.49 10.66; Ti 0.10 6.90 9.46; Ti 0.34 -3.93 -11.25; Ti -1.26 3.82 -11.29; Ti -3.99 -1.33 -11.26; Ti 1.73 3.82 -11.28; Mo -2.68 -7.68 -8.91; Ti 3.05 6.90 9.46; Ti -2.57 -3.92 -11.25; N -1.36 6.04 10.68; Ti 3.26 -3.93 -11.26; N 1.61 6.05 10.67; N 4.78 -4.25 10.68; Ti -4.24 3.81 -11.28; Ti -1.08 -6.50 -11.27; Ti 1.88 -6.49 -11.28"}, "run_times": ["relaxations with the learned potential PET-MAD, which propose the guest's sites, 3 runs (128 to 175 atoms): 109 to 321 s each on 16 vCPUs (AMD EPYC).", "r²SCAN relaxation, 21 runs (128 to 175 atoms): 151 to 1,089 s each on 8 vCPUs (AMD EPYC, Intel Xeon).", "r²SCAN single point, with a search for lower electronic states, in the DFT code, 15 runs (128 to 176 atoms): 35 to 273 s each on one H200.", "PBEsol stresses of the perfect crystal, for its lattice, in the DFT code (1 atoms): 5 s on 16 vCPUs (AMD EPYC).", "PBEsol single point, with a search for lower electronic states, in the DFT code, 5 runs (128 to 176 atoms): 27 to 79 s each on one H200.", "PBEsol single point, with a search for lower electronic states, in the DFT code (128 atoms): 269 s on 16 vCPUs (AMD EPYC).", "RPBE stresses of the perfect crystal, for its lattice, in the DFT code (1 atoms): 4 s on 16 vCPUs (AMD EPYC).", "RPBE single point, with a search for lower electronic states, in the DFT code, 6 runs (128 to 176 atoms): 17 to 83 s each on one H200.", "RPBE single point, with a search for lower electronic states, in the DFT code (128 atoms): 164 s on 16 vCPUs (AMD EPYC).", "PBEsol single point, with a search for lower electronic states, in the DFT code, 2 runs (175 atoms): 31 to 40 s each on one H100.", "RPBE single point, with a search for lower electronic states, in the DFT code (175 atoms): 31 s on one H100.", "r²SCAN relaxation, 6 runs (175 to 176 atoms): 27 to 43 s each on one H200."]}